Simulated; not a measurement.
{"material": "amorphous Zr₅₀Bi₃₀Pb₂₀ oxide", "nominal_atomic_percent": {"Bi": 11.32, "O": 62.26, "Pb": 7.55, "Zr": 18.87}, "how_its_cells_were_made": "The learned potential PET-MAD-S 1.6 cooled 6 melts of about 101 atoms (starting temperature 4000 to 4500 K) at 89 to 99 K/ps, with its pressure corrected to DFT's, to 45% of their starting temperature, and then to 300 K in a few ps. VASP, in r²SCAN+rVV10 without spin, then relaxed each glass's atoms and volume at 0 K. Springs kept the hot anions from pairing. So fast a quench leaves more disorder than a real glass has, and the composition may really crystallise or unmix.", "cell": "Number 3 of 6. One cell's values scatter about the glass's.", "atoms_in_the_cell": {"Bi": 10, "O": 61, "Pb": 8, "Zr": 19}, "structure": {"method": "A learned potential's quench, last relaxed in r²SCAN+rVV10 by our DFT code.", "cubic_cell_side_angstrom": 11.655, "positions_angstrom": {"Bi": [[7.82, 7.22, 7.48], [5.97, 1.22, 3.92], [9.78, 9.12, 10.39], [9.57, 4.84, 1.4], [6.66, 5.83, 10.15], [5.61, 8.99, 4.44], [5.37, 9.2, 10.79], [9.67, 0.45, 8.62], [0.34, 0.12, 2.31], [4.18, 6.41, 0.96]], "O": [[3.94, 7.61, 5.35], [7.95, 4.63, 11.46], [4.28, 5.73, 10.48], [1.49, 0.01, 4.17], [8.11, 7.41, 9.52], [2.28, 7.59, 8.23], [8.77, 2.54, 7.17], [2.49, 0.75, 8.79], [3.83, 8.61, 0.5], [3.19, 1.99, 11.25], [4.26, 0.69, 5.17], [7.68, 5.18, 7.79], [10.97, 7.95, 7.81], [5.27, 3.54, 0.66], [10.58, 0.68, 4.16], [2.67, 6.29, 2.86], [0.54, 7.79, 1.83], [6.31, 0.79, 10.91], [7.92, 5.73, 2.65], [2.02, 10.42, 1.42], [1.92, 9.82, 10.08], [9.59, 7.0, 1.24], [1.06, 6.26, 5.31], [9.77, 5.96, 5.58], [5.9, 7.63, 2.95], [2.0, 3.69, 8.96], [6.33, 7.28, 0.13], [4.06, 10.97, 11.07], [6.1, 10.11, 0.89], [2.13, 6.8, 11.65], [11.41, 5.18, 2.88], [11.15, 0.86, 6.75], [8.63, 8.78, 3.28], [4.02, 3.05, 3.55], [9.31, 11.13, 2.05], [11.26, 9.93, 3.46], [7.77, 2.73, 9.52], [11.42, 5.16, 0.02], [9.68, 3.6, 4.33], [4.02, 9.69, 3.33], [1.43, 10.23, 6.79], [2.13, 1.58, 6.37], [11.23, 9.81, 0.36], [1.46, 3.54, 4.55], [1.96, 1.77, 2.33], [5.73, 7.26, 7.97], [2.63, 4.34, 0.78], [6.72, 10.89, 3.59], [8.54, 9.16, 0.62], [5.04, 3.02, 9.66], [0.14, 8.0, 10.31], [11.39, 3.52, 6.65], [11.17, 10.64, 9.09], [4.2, 9.84, 7.26], [8.92, 11.29, 10.61], [4.66, 0.82, 2.09], [11.14, 1.84, 9.23], [9.78, 10.26, 5.72], [5.06, 0.7, 8.04], [7.85, 1.7, 1.15], [8.11, 0.97, 4.98]], "Pb": [[7.93, 4.98, 4.73], [0.45, 5.94, 9.55], [2.03, 8.33, 3.84], [9.45, 4.01, 8.74], [6.49, 2.81, 7.67], [3.17, 5.25, 4.8], [10.88, 7.84, 5.62], [1.13, 0.27, 10.57]], "Zr": [[10.34, 8.87, 1.94], [2.53, 1.85, 4.35], [0.02, 11.0, 5.49], [3.45, 0.04, 7.04], [0.87, 9.1, 8.46], [11.48, 4.74, 4.89], [3.64, 2.68, 1.57], [7.83, 11.36, 0.62], [4.51, 0.97, 9.98], [3.97, 7.93, 7.3], [6.91, 2.73, 11.42], [1.06, 5.72, 1.45], [4.05, 10.65, 1.55], [3.39, 3.93, 10.4], [1.5, 8.75, 0.1], [7.59, 7.61, 1.84], [9.77, 2.01, 5.52], [0.92, 2.36, 7.81], [8.86, 10.89, 3.99]]}}, "density": {"method": "The volume that VASP's r²SCAN+rVV10 gave after the learned potential's quench.", "known_error": "It was 4% from the measured density (root mean square) in 45 oxide glasses and dense films.", "g_per_cm3": 6.77}, "thermal_conductivity": {"method": "Calculated by the harmonic theory of Allen and Feldman, in r²SCAN+rVV10 without spin, by our plane-wave PAW DFT code. That relaxed the cell's atoms again at its volume, to 0.003 eV/Å, and found its force constants by perturbation theory, at 500 eV and Γ. They were interpolated to 4×4×4 wavevectors, with the long-ranged forces of the Born charges. A mode's diffusivity sums its couplings to the others by the heat flux, and we gave that sum's delta function a Gaussian's standard deviation of 0.94 meV, which is four spacings of the lower half of the modes. The modes have Bose–Einstein statistics, and the structure is frozen at every temperature. Anharmonicity, the long free paths of sound waves, any electrons' heat and a film's interfaces are left out.", "known_error": "It usually reads low, and it failed its check on films. For about 55 bulk oxide glasses at room temperature, it gave a median 0.8 of the measured value, and 0.65 to 1.1 for eight in ten. About a quarter of those were measured as diffusivities, which we multiplied by our own heat capacities. For 19 oxide and nitride films the median was 0.8 too, but that range was 0.5 to 1.6, and it predicted the changes between one laboratory's films no better than assuming none. In–Zn and In–Ga–Zn oxides read 0.45 to 0.75, and no oxide of Hf or Zr could be checked. Other temperatures are nearly unchecked, and the cold values can be much lower still, as Si₃N₄'s was at 100 K.", "at_300_k_w_per_m_k": 0.584, "along_x_y_and_z_at_300_k_w_per_m_k": [0.619, 0.569, 0.562], "by_temperature_w_per_m_k": {"100 K": 0.29, "150 K": 0.404, "200 K": 0.487, "250 K": 0.544, "300 K": 0.584, "400 K": 0.631, "500 K": 0.657, "600 K": 0.672}}, "dielectric_response": {"method": "Perturbation theory in r²SCAN+rVV10 by our DFT code, on a shifted 2×2×2 mesh, with the ions' part from the harmonic modes at Γ. One soft mode can dominate that part in a cell.", "known_error": "These weren't themselves checked against measurements. In 356 oxide cells both constants were a median 2% above those of a method in VASP, whose static constant erred by about 25% against measured oxides. That one was 1.6 to 1.8 times too high for five of nine films with much La or Zr, and only 0.4 to 0.6 of the four highest measured constants, those of Nb₂O₅, SrTa₂O₆, LaLuO₃ and a bismuth borate.", "electronic_dielectric_constant": 4.75, "static_dielectric_constant": 25.4, "mean_born_charges_e": {"Bi": 4.02, "O": -2.63, "Pb": 3.02, "Zr": 5.06}}, "run_times": ["r²SCAN+rVV10 relaxation, perturbation theory with a field and Allen–Feldman sums in our DFT code (98 atoms): 711 s on 16 vCPUs (AMD EPYC)."]}